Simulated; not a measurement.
{"title": "an adsorbed Pt atom taking F from the terrace, and leaving as PtF, on Pt(111) with 1 F on the cell's terrace", "sort": "a metal adatom's uptake of a ligand, and its desorption", "process": "chemical etching, by neutral molecules or atoms in a vacuum, with no ions, light or solvent", "equation": "*Pt + *F → PtF(g)", "notation": "A star marks an atom or group that is bound to the metal, and (g) one molecule in the gas. The adatom is written with every ligand that touches it, whether or not that also touches the terrace.", "surface": "Pt(111), with one Pt adatom as *Pt, and 1 further F on the terrace in each cell (0.9 per nm²). A learned potential relaxed 240 arrangements, and DFT 3 of the lowest that have just those ligands on the adatom, a further F near it and a whole terrace. The lowest that kept those ligands and the terrace in DFT is used, and another form may be lower.", "series": [{"series": "A metal's adatom takes a ligand from the terrace and desorbs (the element that it takes: F; the atoms of that element that it already has: 0; its other ligands, which are O atoms: 0; the atoms of that element on the cell's terrace: 1)", "what_changes": "the metal and its face", "here": "Pt on Pt(111)"}, {"series": "A metal's adatom takes a ligand from the terrace and desorbs (the metal and its face: Pt on Pt(111); the atoms of that element that it already has: 0; its other ligands, which are O atoms: 0; the atoms of that element on the cell's terrace: 1)", "what_changes": "the element that it takes", "here": "F"}, {"series": "A metal's adatom takes a ligand from the terrace and desorbs (the metal and its face: Pt on Pt(111); the element that it takes: F; its other ligands, which are O atoms: 0; the atoms of that element on the cell's terrace: 1)", "what_changes": "the atoms of that element that it already has", "here": 0}], "method": {"slab": "The slab was cut from the bulk crystal, with 4 atomic layers. The lowest 2 are held at the bulk's places. For this record DFT relaxed all but the 32 held atoms of the slab's 66 (Pt₆₅F), in a periodic cell of 11.10 by 11.10 Å at 120° (1.07 nm²) that is 22.5 Å high.", "dft": "Plane-wave PAW DFT, with a cutoff of 570 eV (around which the plane waves fade out), a 3×3 mesh of k-points centred on Γ, Gaussian smearing of 0.2 eV and a dipole correction. Each gas is one molecule in a box, at the same cutoff. Structures were converged on r²SCAN+rVV10's own forces, to 0.03 eV/Å unless a doubt says otherwise, by our optimiser, in which a learned potential only chooses the next point. Each energy is then a single point with a search for lower electronic states, magnetic ones included. The values in rev-vdW-DF2 and RPBE are such single points on r²SCAN+rVV10's structures, and not those methods' own minima or saddles. RPBE has no dispersion term, so can put a state that dispersion binds, as it does a large adsorbed molecule, far too high.", "search": "Paths were searched with the potential PET-MAD (PET-MAD-S 1.6, learned from r²SCAN without spin), with D3(BJ) added. From 2 choices of reacting atoms it relaxed 96 poses with the bonds half made, tried to climb from 5 of them to saddles, and drove the bonds from 10 other starts, and found 10 paths, repeats included. The choices were of these sorts: with F pulled along the terrace; with F pulled off the terrace. 4 of the lowest paths were then tried in DFT. The record gives the lowest, preferring those without side reactions. Each saddle has a negative curvature in DFT, and was followed down on both sides. A lower path, or another reaction altogether, may exist. Beside those counts, a second search from 22 new starts, with another learned potential, offered DFT two further paths. The path that is given came from it. Lastly, a learned potential tried 161 hops, turns and uptakes, in search of a lower route, with any minima that the terrace's symmetry or an exchange of like atoms relates taken as one. That gave none.", "zero_point_terms": "They are harmonic, from the vibrations of 6 atoms at and around the reacting bonds, with all the others held.", "warnings": "The optimiser's points go through the program's interface for dynamics, which can warn of a trajectory's energy whenever the search jumps to an unrelated structure. A real change of electronic state at a given structure shows against its single point, and is then listed as a doubt."}, "known_errors": ["This sort of step hasn't been checked against measurements. In a related check of 14 measured bonds of H, O, Cl and I atoms to metals, r²SCAN+rVV10 overbound by a mean 12% (28% in the four with a halogen), where RPBE erred by 5%.", "In 25 such steps whose site and path were searched again, from other seeds and harder, the barrier moved by a mean 0.09 eV (16%). It fell by 0.1 to 0.2 eV in four, and rose by 0.1 to 0.5 eV in six. ", "Energies are electronic ones, extrapolated to no smearing, with no zero-point, thermal or entropy terms and no spin–orbit coupling. They hold for this slab and coverage, and the slab's size wasn't varied for this case.", "The adatom stands for one that a step edge, an ion or earlier etching has supplied, and the cost of making it isn't included. Real metals often etch through a thicker reacted layer, or as dimers and trimers, which weren't calculated."], "doubts": ["The leaving molecule has an open shell, for which semilocal DFT without spin–orbit coupling is less sure. That bears only on the energies to the gas.", "Some of these results are doubtful; see the notes after them."], "reacting_bonds": {"mechanism_searched": "The adatom binds one more F, which may also stay bound to the terrace. The path ends at the adsorbed PtF, if that has a minimum, and the desorption is then given only as an energy.", "bonds_to_form": ["Pt65–F66"]}, "outcome": "One saddle was found on the path. The step's largest rise is from the path's end to the products apart. The barrier's saddle is that of the approach across the terrace, with the new bond's atoms still 3.4 Å apart. At the path's end the new ligand is clear of the terrace.", "values": [{"quantity": "barrier", "definition": "The energy of the saddle less that of the surface before the step.", "eV": {"r²SCAN+rVV10": 0.22, "rev-vdW-DF2": 0.24, "RPBE": 0.35}, "agreement": "The slab's 2 methods with dispersion span 0.02 eV, or 9% of r²SCAN+rVV10's value.", "zero_point_term_to_add_eV": {"r²SCAN+rVV10": -0.01}}, {"quantity": "reverse barrier", "definition": "The energy of the saddle less that of the path's end.", "eV": {"r²SCAN+rVV10": 1.1, "rev-vdW-DF2": 1.21, "RPBE": 1.44}, "agreement": "The slab's 2 methods with dispersion span 0.11 eV, or 10% of r²SCAN+rVV10's value.", "zero_point_term_to_add_eV": {"r²SCAN+rVV10": -0.02}}, {"quantity": "largest rise", "definition": "Each method's own largest rise from one state to a later one, between the reactants and the products, among the states that it calculated. In r²SCAN+rVV10 it's from the path's end to the products apart.", "eV": {"r²SCAN+rVV10": 4.94, "rev-vdW-DF2": 4.67, "RPBE": 3.81}, "agreement": "The slab's 2 methods with dispersion span 0.27 eV, or 5% of r²SCAN+rVV10's value.", "zero_point_term_to_add_eV": {"r²SCAN+rVV10": -0.03}}, {"quantity": "reaction energy", "definition": "The energy of the products apart less that of the surface before the step. It's negative where the step releases energy. The surface after was relaxed from this path's end, and may not be in its lowest form.", "eV": {"r²SCAN+rVV10": 4.05, "rev-vdW-DF2": 3.7, "RPBE": 2.72}, "agreement": "The slab's 2 methods with dispersion agree on the sign, and span 0.35 eV, or 9% of r²SCAN+rVV10's value. RPBE, without dispersion, has the same sign as r²SCAN+rVV10.", "zero_point_term_to_add_eV": {"r²SCAN+rVV10": -0.03}}, {"quantity": "reaction energy before anything leaves", "definition": "The energy of the path's end less that of the surface before the step. The path's end may not be the adsorbed product's lowest form.", "eV": {"r²SCAN+rVV10": -0.89, "rev-vdW-DF2": -0.97, "RPBE": -1.09}, "agreement": "The slab's 2 methods with dispersion agree on the sign, and span 0.08 eV, or 9% of r²SCAN+rVV10's value. RPBE, without dispersion, has the same sign as r²SCAN+rVV10.", "zero_point_term_to_add_eV": {"r²SCAN+rVV10": 0.0}}, {"quantity": "desorption energy of what leaves", "definition": "The energy of the products apart less that of the path's end. It includes the surface's relaxation afterwards, and no barrier to it was searched for. The path's end may not be the adsorbed product's lowest form.", "eV": {"r²SCAN+rVV10": 4.94, "rev-vdW-DF2": 4.67, "RPBE": 3.81}, "agreement": "The slab's 2 methods with dispersion agree on the sign, and span 0.27 eV, or 5% of r²SCAN+rVV10's value. RPBE, without dispersion, has the same sign as r²SCAN+rVV10.", "zero_point_term_to_add_eV": {"r²SCAN+rVV10": -0.03}}], "rate_constants": {"about": "log₁₀ of rates in s⁻¹ over one saddle at one site, by harmonic transition-state theory. Each takes its method's energies, and r²SCAN+rVV10's quantum vibrations of the atoms that the zero-point terms cover, with those under 50 cm⁻¹ raised to that. The spread is that of the methods with dispersion. It isn't the whole error, since tunnelling, other paths, anharmonic motion and the other atoms' entropy are left out. None is given where a barrier is too low for the theory, or from a molecule that the method binds by under 3kT. They haven't been checked against measurements, and aren't rates of growth or etching.", "tables": [{"of": "From the surface before the step over the saddle. The products lie above this saddle, so the whole step can be far slower.", "rates": [{"celsius": 25, "log10_per_second": {"r²SCAN+rVV10": 8.8, "rev-vdW-DF2": 8.3, "RPBE": 6.6}, "spread_in_decades": 0.5}, {"celsius": 250, "log10_per_second": {"r²SCAN+rVV10": 10.3, "rev-vdW-DF2": 10.1, "RPBE": 9.1}, "spread_in_decades": 0.2}, {"celsius": 600, "log10_per_second": {"r²SCAN+rVV10": 11.2, "rev-vdW-DF2": 11.0, "RPBE": 10.4}, "spread_in_decades": 0.2}]}, {"of": "Backwards from the path's end over the saddle.", "rates": [{"celsius": 25, "log10_per_second": {"r²SCAN+rVV10": -6.2, "rev-vdW-DF2": -8.1, "RPBE": -11.9}, "spread_in_decades": 1.9}, {"celsius": 250, "log10_per_second": {"r²SCAN+rVV10": 1.7, "rev-vdW-DF2": 0.7, "RPBE": -1.5}, "spread_in_decades": 1.0}, {"celsius": 600, "log10_per_second": {"r²SCAN+rVV10": 6.0, "rev-vdW-DF2": 5.3, "RPBE": 4.0}, "spread_in_decades": 0.7}]}]}, "notes": ["A separate search found no form of the adsorbed product that lies more than 0.05 eV below the path's end in r²SCAN+rVV10.", "The first search's path had its top at +0.22 eV from the surface before the step in r²SCAN+rVV10, and a saddle at which none of the step's bonds was clearly changing. So the search was repeated from another seed. That gave a path whose saddles and end reach +0.18 eV, and whose reaction energy, with any further reactions, is +4.05 eV. It was less sound or not clearly better, so this record gives the first. The first's reaction energy is +4.05 eV."], "states": {"about": "All of these are r²SCAN+rVV10's, unless a key names another method. An atom's number is its place in the cell, and a bonded neighbour is any atom within about 1.3 times the sum of the covalent radii, which at a saddle can be a mere contact. Energies count from the surface before the step, with any arriving gas far away. An imaginary wavenumber is from DFT's curvature along a direction that the optimiser's model gave, so its size is a lower limit. Atoms' moments are Hirshfeld's. Where a molecule has no bound empty level, its LUMO is a state of its box. A d band's centre is taken from 10 eV below the Fermi level to 5 eV above. The dipole is the whole cell's, and is positive where its positive end is on top.", "in_order": [{"state": "the surface before the step", "is": "a minimum", "energy_eV": 0.0, "lengths_Å": {"Pt65–F66": 4.24}, "bonded_neighbours_Å": {"Pt65": "Pt49 2.54, Pt53 2.54, Pt52 2.54", "F66": "Pt50 1.95"}, "bader_charges_e": {"Pt65": 0.0, "F66": -0.57}, "work_function_eV": 5.75, "d_band_centres_from_the_fermi_level_eV": {"Pt65": -1.86}, "dipole_e_Å": 0.03}, {"state": "the path's start", "is": "a minimum", "energy_eV": 0.0, "lengths_Å": {"Pt65–F66": 4.25}}, {"state": "the saddle", "is": "a saddle", "energy_eV": 0.22, "lengths_Å": {"Pt65–F66": 3.43}, "imaginary_wavenumber_per_cm": 73, "bonded_neighbours_Å": {"Pt65": "Pt52 2.54, Pt53 2.54, Pt49 2.54", "F66": "Pt50 2.12, Pt54 2.32"}, "bader_charges_e": {"Pt65": 0.0, "F66": -0.61}, "work_function_eV": 5.58, "dipole_e_Å": 0.13, "other_bonds_since_the_reactants": "Pt54–F66 formed"}, {"state": "the path's end", "is": "a minimum", "energy_eV": -0.89, "lengths_Å": {"Pt65–F66": 1.89}, "bonded_neighbours_Å": {"Pt65": "F66 1.89, Pt49 2.54, Pt53 2.54, Pt52 2.54", "F66": "Pt65 1.89"}, "bader_charges_e": {"Pt65": 0.39, "F66": -0.55}, "work_function_eV": 6.41, "dipole_e_Å": -0.35, "other_bonds_since_the_reactants": "Pt50–F66 parted"}, {"state": "the surface after the step", "is": "a minimum", "work_function_eV": 5.82, "dipole_e_Å": 0.0}, {"state": "the leaving gas", "is": "a molecule of PtF", "lengths_Å": {"Pt65–F66": 1.85}, "bonded_neighbours_Å": {"Pt65": "F66 1.85", "F66": "Pt65 1.85"}, "bader_charges_e": {"Pt65": 0.49, "F66": -0.49}, "moments_muB": {"molecule": 1.0, "Pt65": 0.86, "F66": 0.14}, "homo_lumo_gap_eV": {"r²SCAN+rVV10": 0.8}}]}, "structures": {"about": "Positions in Å of the reacting groups and the atoms that hold them, with the vacuum along +z. The minima and saddles are r²SCAN+rVV10's. The slab is periodic in its plane, so two bonded atoms may be printed a cell apart.", "the path's start": "Pt49 -0.09 6.45 12.77; Pt50 -1.40 8.84 12.87; Pt52 1.39 3.88 12.81; Pt53 2.89 6.47 12.81; Pt54 1.42 8.82 12.77; Pt65 1.38 5.62 14.67; F66 -1.36 8.86 14.82", "the saddle": "Pt49 -0.10 6.44 12.72; Pt50 -1.44 8.95 12.82; Pt52 1.38 3.94 12.80; Pt53 2.89 6.54 12.81; Pt54 1.45 8.94 12.79; Pt65 1.37 5.68 14.65; F66 -0.13 8.75 14.48", "the path's end": "Pt49 -0.07 6.45 12.82; Pt50 -1.40 8.84 12.79; Pt52 1.39 3.93 12.82; Pt53 2.85 6.45 12.82; Pt54 1.39 8.84 12.78; Pt65 1.39 5.61 14.72; F66 1.39 5.62 16.60"}, "notes_on_the_results": {"doubts": ["Another form of this site took a further ligand with no barrier as DFT relaxed it, and ended 0.89 eV below the one that is used.", "At the saddle none of the step's own bonds is clearly forming or breaking: each is either well beyond a bond's length or little changed by the unstable mode, in which F66 moves most. So it's either a very loose saddle or that of another motion on the way, such as a group's turning. Values that rest on it are this path's, and a better path may lie lower.", "The program warned of the electronic state or energy of the surface before the step (unconfirmed nonmagnetic state).", "The program warned of the electronic state or energy of the path's start (unconfirmed nonmagnetic state).", "The program warned of the electronic state or energy of the saddle (unconfirmed nonmagnetic state).", "The program warned of the electronic state or energy of the path's end (unconfirmed nonmagnetic state).", "The program warned of the electronic state or energy of the surface after the step (unconfirmed nonmagnetic state)."]}, "run_times": ["search for an adatom's site with the learned potential PET-MAD and D3(BJ), 2 runs (66 atoms): 380 to 664 s each on 16 vCPUs (AMD EPYC, Intel Xeon).", "r²SCAN+rVV10 relaxation, with the learned potential PET-MAD choosing the steps, 9 runs (64 to 66 atoms): 152 to 1,647 s each on 16 vCPUs (AMD EPYC, AMD EPYC 9755, Intel Xeon).", "r²SCAN+rVV10 single point, with a search for lower electronic states, 15 runs (64 to 66 atoms): 1,491 to 4,372 s each on 16 vCPUs (AMD EPYC, AMD EPYC 9755, Intel Xeon, Intel Xeon 6975P-C).", "r²SCAN+rVV10 relaxations of a molecule in the DFT code, from several shapes and spins (2 atoms): 365 s on 8 vCPUs (AMD EPYC).", "search for the step's paths with the learned potential PET-MAD and D3(BJ), 2 runs (66 atoms): 421 to 1,477 s each on 16 vCPUs (AMD EPYC, Intel Xeon).", "starts for a second search with the learned potential PET-MAD and D3(BJ), 2 runs (66 atoms): 320 to 357 s each on 8 vCPUs (AMD EPYC).", "searches for saddles and their ends with a learned potential, and not DFT, 7 runs (66 atoms): 7 to 67 s each on one shared H100.", "single points on a second search's paths with the learned potential PET-MAD and D3(BJ), 2 runs (66 atoms): 36 to 37 s each on 4 vCPUs (AMD EPYC).", "r²SCAN+rVV10 search for saddles and their ends in the DFT code, with the learned potential PET-MAD choosing the steps, 2 runs (66 atoms): 3,654 to 10,576 s each on 16 vCPUs (AMD EPYC, Intel Xeon).", "r²SCAN+rVV10 relaxation of a molecule in the DFT code, with the learned potential PET-MAD choosing the steps, 3 runs (2 atoms): 150 to 271 s each on 8 vCPUs (AMD EPYC, Intel Xeon).", "r²SCAN+rVV10 single point of a molecule in the DFT code, with a search for lower electronic states, 3 runs (2 atoms): 127 to 235 s each on 8 vCPUs (AMD EPYC, Intel Xeon).", "rev-vdW-DF2 single point of a molecule in the DFT code, with a search for lower electronic states (2 atoms): 46 s on 8 vCPUs (AMD EPYC).", "RPBE single point of a molecule in the DFT code, with a search for lower electronic states (2 atoms): 23 s on 8 vCPUs (AMD EPYC).", "rev-vdW-DF2 single point, with a search for lower electronic states, 2 runs (66 atoms): 257 to 473 s each on 16 vCPUs (AMD EPYC, Intel Xeon 6975P-C).", "RPBE single point, with a search for lower electronic states, 2 runs (66 atoms): 251 to 698 s each on 16 vCPUs (AMD EPYC, AMD EPYC 9755).", "rev-vdW-DF2 single points on 3 structures in the DFT code, with a search for lower electronic states, 2 runs (66 atoms): 1,246 to 1,704 s each on 16 vCPUs (Intel Xeon).", "RPBE single points on 3 structures in the DFT code, with a search for lower electronic states, 2 runs (66 atoms): 788 to 2,651 s each on 16 vCPUs (AMD EPYC, Intel Xeon).", "r²SCAN+rVV10 force constants by finite differences in the DFT code, 7 runs (64 to 66 atoms): 1,312 to 3,523 s each on 16 vCPUs (AMD EPYC, Intel Xeon).", "r²SCAN+rVV10 force constants by finite differences in the DFT code (2 atoms): 186 s on 8 vCPUs (AMD EPYC).", "relaxations with a learned potential, and not DFT (66 atoms): 1 s on one shared H100."]}